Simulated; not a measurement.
{"formula": "ThAu2", "space_group": "P6/mmm", "property": "plasma frequency and Fermi velocity", "method": {"name": "r²SCAN", "program": "The DFT code and BoltzTraP2 26.3.1", "known_error": "In our tests on 28 metals, its plasma frequencies missed the measured ones by 13% in the median and were mostly too high, most of all in the magnets Fe and FeSn, at 1.7 and 2.6 times the measured."}, "notes": ["BoltzTraP2 interpolated the bands from 240 irreducible k-points. The sums over the Fermi surface are at 300 K, without spin–orbit coupling. The plasma frequency is Drude's, unscreened. All electrons are taken to have one mean free path λ, which isn't calculated. Correlations that make electrons heavier are left out."], "structure": {"cell": {"a": 4.78, "c": 3.449}, "sites": [["Th", "1a", 0, 0, 0], ["Au", "2d", "1/3", "2/3", 0.5]], "relaxed_in": "r²SCAN", "starting_structure": "a measured one from the Crystallography Open Database"}, "values": {"plasma_frequency_eV": 4.59, "rms_fermi_velocity_1e5_m_per_s": 5.9, "resistivity_times_mean_free_path_1e-16_ohm_m2": 15.1, "lowest_plasma_frequency_eV": 4.45, "highest_plasma_frequency_eV": 4.85, "resistivity_times_mean_free_path_along_best_axis_1e-16_ohm_m2": 13.7, "resistivity_times_mean_free_path_along_worst_axis_1e-16_ohm_m2": 15.9}, "ground_state": {"method": "r²SCAN", "program": "dft", "energy_above_hull_meV_per_atom": 0, "magnetic_order": "none"}, "notes_on_the_results": {"notes": ["The plasma frequency is 4.45 eV in the ab plane and 4.85 along c, with a root mean square of 4.59. On their own k-mesh, these sums have 0.53 states per eV and atom at the Fermi level.", "The resistivity times λ is 15.9 × 10⁻¹⁶ Ω m² in the ab plane and 13.7 along c, with a harmonic mean of 15.1."]}, "run_times": {"this_property": ["r²SCAN single point with band energies, 3 runs (3 atoms, 768 k-points): from 7 s (bands at 112 k-points) to 10 s (bands at 320 k-points) on 4 vCPUs (AMD EPYC), summing to 26 s.", "BoltzTraP2, band interpolation and Boltzmann transport, 2 runs (3 atoms, 4 bands): 9 s (240 irreducible k-points) and 10 s (112 irreducible k-points) on 4 vCPUs (AMD EPYC).", "Together these used 3.0 vCPU-minutes."]}}